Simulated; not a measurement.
{"film": "amorphous In–Zn oxide (In:Zn = 1:3)", "defect": "one F in place of an O", "series": "F atoms in place of O in amorphous In–Zn oxide (In:Zn = 1:3), from site to site", "method": "Plane-wave PAW DFT in our DFT code, at the one k-point (¼, ¼, ¼) and at the film's own fixed lattice. r²SCAN found the structures, with the middle of a smooth cutoff at 330 eV in the searches and then at 540 eV. HSE06, DD-PBE0 and HISS are single points at those structures, at 510 eV. DD-PBE0 has 1/ε∞ = 0.252 of exact exchange, by the film's calculated ε∞, and HISS is a double range-separated hybrid. An even number of electrons was relaxed without spin, and then tested for a lower magnetic state in r²SCAN, but not in the hybrids. \"HSE06, relaxed\" is no single point, but has each structure converged again in HSE06. At each charge DFT relaxed starting structures about the site. Where a first round of those gave a form of the wanted sort, with an even number of electrons, a learned potential proposed more. The lowest form of that sort was taken, which needn't be the lowest in the cell. Where hops were searched, it then settled, step by step, into any lower minimum that it reaches with its charge kept, either over less than 0.2 eV or, if that minimum is no hop away, by a way no higher than its lowest hop. The film wasn't annealed about it. At +1 it's the ion F⁻ at the chosen O's site, or within 2.5 Å of it. At −1, r²SCAN searched for a form that traps two further electrons on metals, of which one lies within 4.2 Å of that site or of the ion. Where there is none, or the level (+1/−1) lies over the conduction edge, it's a shallow donor as far as this search shows, and any such trap is at most metastable. Its starts had the ion at or beside its site, so that form and level are for an ion that has had no time to diffuse away. Parting into a neutral vacancy and a distant ion is often lower, and is estimated apart, where both were calculated. That adds the vacancy's formation energy to that of the added ion that is its cell's lowest in r²SCAN, with no interaction or barrier. Charge 0 wasn't searched, since all three traps of one electron that we tested gave it to the band in a larger cell. A formation energy has the Fermi level at the same method's conduction edge, counts F from ½F₂ and O from ½O₂ at rest, and has Kumagai and Oba's correction for a charge's images. A level (q/q′) is the Fermi level at which those charges' lowest forms tie. Unless they say otherwise, levels are counted from the same method's conduction edge in the perfect cell, with its atoms at rest, so a positive one is in the band. The valence edge is that cell's highest filled level, and a level under it means that the holes would rather be in the band. Two charges' forms may lie at different places, and what is calculated from both then includes the energy of that move. The edges are from a 2×2×2 mesh through Γ. Electrons that spread over more than a quarter of the atoms are the band's, and give no value. Atoms' charges and spins, lengths and harmonic wavenumbers are r²SCAN's, the last with all but the defect's own atoms held. A free energy adds the ideal gases, those atoms' modes and an O₂'s spin states, less the chosen O's three modes for each O of the film that those atoms include or replace, and no other change in the film's vibrations or edges. To see whether the glass itself had relaxed, each of r²SCAN's forms was undone and relaxed, which can miss a gain. A form one hop away wasn't, and may include one. It's the end of a hop that was recorded, and others may end lower. In, Ga and Zn count as bonded to O, F or N within 2.65, 2.35 and 2.5 Å, and to Cl within 0.35 more. Two anions are bonded within 2.1 Å, or 2.3 with Cl. A metal's count of O leaves out an added O₂. Its bond to O is broken or made if it passes that length by 0.15 Å on both sides. Coordinates are in Å from the middle of the defect's anions, or from the O that has most of a lone hole, as are a form's distances to the chosen site and to other forms. The film's change leaves out any atom that is added or taken out, with its bonds.", "film's_making": "The film is modelled by 7 cubic, periodic and stoichiometric cells of 153 atoms, with no surface and no hydrogen of their own. A learned potential cooled each from a melt, at 30 K/ps from 1,900 to 700 K, at no pressure. Most compositions were cooled more slowly, but those like this one then tend to crystallise. 3 more of this film's cells were dropped for beginning to crystallise. r²SCAN relaxed the cells to zero pressure, though a cube keeps a shear stress of about 1 GPa, and aged them: it put a vacancy (neutral, and +2) or a proton at each O, or a hydride beside each metal atom, relaxed, undid that and relaxed again, and kept any form that was over 0.04 eV lower with no O–O or metal–metal bond. A wider search can still find lower ones. A sputtered or ALD film isn't made so, and its structure may differ.", "known_errors": "At 30 sites of ten such defects in three compositions, r²SCAN's search was repeated with up to twice the starts and other random shakes. Of their 55 forms, 51 kept their energy within 0.05 eV. The other four differed by 0.3 to 0.5 eV (20 to 35% of r²SCAN's mean gap), two each way, so a search can miss a lower form. The two that fell were among the five traps beside F or Cl, so the level (+1/−1) may well be too high, there by 0.15 eV. In cells four times as large, relaxed again in r²SCAN at the lower cutoff and with no new search, 55 formation energies moved by 0.13 eV, and 39 levels by 0.12 (root mean squares; both about 9% of that gap). Those of charged added O, of two holes and of two trapped electrons moved by up to 0.5. At the same structures, 16 r²SCAN levels differed in VASP by 0.04 eV, and 47 formation energies by 0.08 (root mean squares; 3 and 6% of that gap). From each method's conduction edge, 27 two-electron levels of added O, and of N, F or Cl in an O's place, lay on average 0.60 eV higher in r²SCAN than in the RPA with G₀W₀'s edge, and 0.42 higher in HSE06 (20 and 14% of G₀W₀'s gap). DD-PBE0's and HISS's differed from the RPA's by 2 and 4% of it (root mean squares).", "lab_check": "No energy or level of this defect in an amorphous film was compared with a measurement, so those and their trends with composition are unchecked. In crystals, the enthalpies of making ZnF₂ and GaF₃ from their metals' oxides and F₂, with O₂ given off, were compared with measured ones, at 298 K and with r²SCAN's harmonic modes. HSE06's were 2.5% off (0.05 eV for each F; a root mean square), within our bar of 0.2 eV, r²SCAN's and DD-PBE0's 3%, and HISS's 6%. In crystalline In₂O₃ and ZnO, r²SCAN's search found no form that traps further electrons. That agrees with measured films of In₂O₃ and (Mg,Zn)O, in which F is a shallow donor, though most of their F gives no carrier. HSE06's gap of amorphous InGaZnO₄ is 21% under measured ones, and DD-PBE0's and HISS's are 8 to 9% over.", "cell": {"atoms": "In18 Zn54 O81", "side_Å": 12.42, "film's_density_g/cm³": 6.03}, "site": "cell 7, site 129 (InZn3), an O that was chosen at random, apart from its cell's others", "that_O_in_the_perfect_film": {"its_metals_(and_how_many_O_each_has)": "Zn at 1.96 Å (4 O), Zn at 1.96 Å (5 O), Zn at 1.99 Å (4 O), In at 2.18 Å (6 O)", "Bader_charge_e": -1.29, "electron's_potential_energy_over_the_mean_at_O_eV": 0.19, "atoms_within_3.5_Å_of_it_xyz": "O 0.00 0.00 0.00; Zn -1.40 -1.27 -0.51; Zn -0.31 0.11 1.94; Zn 1.62 -1.11 -0.32; In -0.30 2.15 -0.22; O 0.39 2.08 1.88; O -0.81 -1.33 -2.46; O -1.13 -1.75 2.08; O 2.07 -0.31 -2.11; Zn 0.37 0.12 -2.98; O -0.43 1.86 -2.33; O 1.86 2.64 -0.35; O 1.25 -0.72 2.95; O -2.52 2.10 -0.02; O 1.69 -2.76 0.76; O 3.32 -0.13 0.26; Zn 2.89 1.23 -1.13; O -3.30 -0.75 -0.36; O -1.01 -3.25 -0.59"}, "cell's_gap_eV": {"r²SCAN": 0.84, "HSE06": 1.93, "DD-PBE0": 2.64, "HISS": 2.81, "HSE06, relaxed": 1.99}, "calculated_static_permittivity_in_the_correction": 13.3, "charges": [{"charge": "+1", "starting_structures": "24", "it_is": "a fluoride ion", "its_anions": [{"atom": "F", "its_metals_(and_how_many_O_each_has)": "Zn at 2.10 Å (4 O), Zn at 2.14 Å (4 O), Zn at 2.25 Å (3 O), In at 2.34 Å (5 O)", "Bader_charge_e": -0.81}], "from_the_chosen_site_Å": 0.09, "film's_change": {"furthest_move": "Zn by 0.33 Å", "bonds_made": "1 Zn–O"}, "atoms_within_3.5_Å_xyz": "F 0.00 0.00 0.00; Zn -0.37 0.21 2.06; Zn -1.53 -1.46 -0.28; Zn 1.77 -1.33 -0.40; In -0.41 2.30 -0.19; O -1.19 -1.59 1.96; O -0.90 -1.37 -2.28; O 0.27 2.07 1.88; O 1.98 -0.36 -2.06; Zn 0.26 0.07 -2.91; O -0.51 1.83 -2.25; O 1.76 2.62 -0.31; Zn 2.80 1.20 -1.10; O 1.17 -0.70 2.96; O 3.25 -0.16 0.30; O 1.59 -2.81 0.78; O -2.59 2.11 0.03; O -3.37 -0.77 -0.30", "its_own_atoms'_wavenumbers_cm⁻¹": [312, 272, 199], "formation_energy_eV": {"r²SCAN": -1.46, "HSE06": -1.22, "DD-PBE0": -0.92, "HISS": -0.88, "HSE06, relaxed": -1.19}, "of_which_the_images'_correction_in_r²SCAN_eV": 0.12, "to_add_for_a_free_energy_eV": {"against": "1 bar of F₂ and 0.2 bar of O₂", "100 °C": -0.08}}, {"charge": "−1", "starting_structures": "53, of which 34 shared their charge with a band, or had no bond to hold it", "it_is": "a fluoride ion, with two electrons trapped near it", "its_anions": [{"atom": "F", "its_metals_(and_how_many_O_each_has)": "Zn at 2.11 Å (4 O), Zn at 2.13 Å (4 O), Zn at 2.20 Å (2 O), In at 2.31 Å (5 O)", "Bader_charge_e": -0.81}], "trapped_electrons": {"of_the_highest_filled_level": "In with 4 O has 17% (and gains 0.69 e), Zn with 2 O has 9% (and gains 0.20 e), Zn with 3 O has 9% (and gains 0.20 e)", "closest_of_those_metals": "Zn–Zn at 2.71 Å, against 2.78 in the perfect film"}, "from_the_chosen_site_Å": 0.13, "film's_change": {"furthest_move": "O by 3.36 Å", "move_over_0.5_Å": "4 O, 2 Zn and 1 In", "bonds_broken": "7 Zn–O", "bonds_made": "8 Zn–O"}, "atoms_within_3.5_Å_xyz": "F 0.00 0.00 0.00; Zn -0.25 0.20 2.09; Zn -1.45 -1.54 -0.26; Zn 1.78 -1.29 -0.18; In -0.38 2.27 -0.21; O -1.20 -1.57 1.94; O -0.76 -1.46 -2.26; O 2.05 -0.42 -1.88; O 0.24 2.11 1.88; Zn 0.35 0.02 -2.87; O -0.40 1.81 -2.28; O 1.83 2.56 -0.26; Zn 2.88 1.08 -0.89; O 1.28 -0.84 2.85; O -2.57 2.07 -0.01; O -3.26 -0.83 -0.38; O 1.53 -2.93 0.74", "its_own_atoms'_wavenumbers_cm⁻¹": [309, 285, 214], "trapped_electrons'_Kohn–Sham_level_from_the_conduction_edge_eV": {"r²SCAN": -0.3, "HSE06": -0.98, "DD-PBE0": -1.65, "HISS": -1.53, "HSE06, relaxed": -1.0}, "formation_energy_eV": {"r²SCAN": 2.06, "HSE06": 1.91, "DD-PBE0": 1.6, "HISS": 1.78, "HSE06, relaxed": 1.88}, "of_which_the_images'_correction_in_r²SCAN_eV": 0.01, "to_add_for_a_free_energy_eV": {"against": "1 bar of F₂ and 0.2 bar of O₂"}}], "between_the_charges'_forms_in_r²SCAN_Å": {"+1 and −1": 0.1}, "levels_from_the_conduction_edge_eV": {"(+1/−1)": {"r²SCAN": 1.76, "HSE06": 1.57, "DD-PBE0": 1.26, "HISS": 1.33, "HSE06, relaxed": 1.53}}, "stablest_of_these_charges_at_the_conduction_edge,_before_any_hop": {"r²SCAN": "+1", "HSE06": "+1", "DD-PBE0": "+1", "HISS": "+1", "HSE06, relaxed": "+1"}, "those_methods_agree_on_it": true, "notes": ["At charge −1, in r²SCAN, the highest filled level lies over the conduction edge or within 0.3 eV of it, so in a larger cell the band may take its electrons.", "In r²SCAN, HSE06, DD-PBE0, HISS and relaxed HSE06 it's a shallow donor here, unless the ion can leave its site behind, and this form at −1 is at most metastable."], "note_on_the_runs": "A run of rough relaxations has up to four, with the time of all and the steps of the longest.", "run_times": ["rough r²SCAN relaxations of a search, in our DFT code, 32 runs (153 atoms): 86 to 2,103 s each on 4 vCPUs (AMD EPYC, Intel Xeon).", "relaxations with a learned potential, and not DFT (153 atoms): 6 s on one shared H100.", "r²SCAN relaxation and single point, in our DFT code, 3 runs (153 atoms): 302 to 331 s each on 8 vCPUs (Intel Xeon).", "single points in HSE06, DD-PBE0, HISS, with the search for lower states, in our DFT code, 2 runs (153 atoms): 39 to 40 s each on one H100.", "HSE06 relaxation and single point, in our DFT code, 2 runs (153 atoms): 26 to 36 s each on one H100.", "r²SCAN force constants by finite differences, in our DFT code, 3 runs (153 atoms): 145 to 464 s each on 8 vCPUs (AMD EPYC, Intel Xeon).", "the molecule F₂ in each method, with its modes, in our DFT code (2 atoms): 129 s on 8 vCPUs (AMD EPYC).", "the molecule O₂ in each method, in our DFT code (2 atoms): 72 s on one H200.", "rough r²SCAN relaxations of a search, in our DFT code (153 atoms): 7 s on one H200.", "r²SCAN relaxation and single point, in our DFT code (153 atoms): 12 s on one H200.", "single points in HSE06, DD-PBE0, HISS, with the search for lower states, in our DFT code (153 atoms): 45 s on one H200.", "HSE06 relaxation and single point, in our DFT code (153 atoms): 32 s on one H200.", "single points in r²SCAN, HSE06, DD-PBE0, HISS, with the search for lower states, in our DFT code (153 atoms): 113 s on one H200.", "single points in HSE06, with the search for lower states, in our DFT code (153 atoms): 38 s on one H200."]}